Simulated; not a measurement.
{"material": "amorphous Co₆₁B₃₄Fe₅", "nominal_atomic_percent": {"B": 34.0, "Co": 61.0, "Fe": 5.0}, "how_its_cells_were_made": "The learned potential PET-OMat-S 1.0 cooled 4 melts of about 100 atoms (starting temperature 2300 to 2600 K) at 64 to 71 K/ps, with its pressure corrected to DFT's, to 45% of their starting temperature, and then to 300 K in a few ps. VASP, in r²SCAN at one k-point, with collinear spin from a ferromagnetic start, then relaxed each glass's atoms and volume at 0 K. So fast a quench leaves more disorder than a real glass has, and the composition may really crystallise or unmix.", "cell": "Number 1 of 4. One cell's values scatter about the glass's.", "atoms_in_the_cell": {"B": 34, "Co": 60, "Fe": 5}, "structure": {"method": "A learned potential's quench, relaxed in r²SCAN by VASP.", "cubic_cell_side_angstrom": 9.589, "positions_angstrom": {"B": [[5.39, 2.67, 3.81], [9.4, 5.45, 2.46], [7.25, 0.74, 1.97], [8.95, 5.87, 0.56], [4.56, 9.0, 8.93], [8.44, 4.63, 5.4], [2.93, 7.72, 3.47], [1.75, 2.06, 9.11], [3.04, 6.07, 8.98], [9.54, 1.63, 9.37], [1.26, 7.87, 7.53], [2.57, 0.83, 3.44], [8.67, 0.63, 5.28], [1.65, 5.83, 5.33], [4.49, 3.91, 4.93], [4.63, 3.81, 1.72], [0.64, 2.07, 7.56], [8.67, 0.22, 8.38], [5.55, 7.45, 5.41], [3.89, 0.88, 6.33], [8.76, 4.89, 8.68], [6.74, 2.65, 7.15], [6.2, 4.71, 1.33], [5.69, 5.22, 8.04], [4.89, 8.0, 0.84], [5.69, 6.49, 1.33], [2.25, 2.48, 2.94], [7.46, 7.67, 3.41], [1.36, 8.9, 1.0], [4.01, 7.52, 6.24], [1.4, 2.73, 5.76], [2.08, 7.55, 1.86], [0.12, 8.93, 4.79], [4.81, 2.36, 0.49]], "Co": [[8.14, 4.06, 0.96], [1.28, 0.68, 6.03], [0.59, 4.24, 7.1], [6.34, 2.66, 1.96], [1.39, 1.29, 1.47], [7.1, 6.1, 4.86], [1.61, 6.12, 3.28], [9.16, 8.7, 6.74], [3.19, 4.21, 3.27], [6.26, 3.52, 9.05], [7.45, 4.76, 7.14], [5.15, 5.57, 6.17], [2.82, 7.91, 9.57], [8.83, 2.61, 5.86], [7.5, 6.05, 2.27], [0.66, 3.65, 9.58], [3.32, 0.9, 9.56], [5.16, 1.33, 8.13], [9.42, 6.31, 6.42], [1.69, 7.86, 5.41], [6.7, 8.79, 8.76], [6.53, 3.63, 5.26], [2.64, 4.24, 8.35], [5.44, 0.42, 0.97], [7.46, 1.72, 3.99], [8.48, 2.86, 8.18], [1.32, 8.92, 3.19], [0.93, 6.09, 8.74], [0.8, 3.71, 2.36], [1.11, 0.05, 8.64], [3.07, 8.97, 7.35], [0.61, 4.32, 4.63], [8.95, 9.52, 0.77], [4.54, 5.03, 0.11], [5.39, 8.96, 6.73], [2.78, 4.26, 5.9], [8.55, 9.3, 3.17], [3.23, 2.11, 4.85], [6.98, 6.02, 9.36], [5.59, 1.43, 5.5], [5.56, 4.8, 3.32], [5.74, 0.24, 3.32], [2.68, 2.06, 7.35], [2.89, 3.19, 0.9], [3.52, 9.07, 2.11], [3.81, 6.52, 2.02], [9.2, 6.98, 4.1], [0.61, 1.7, 3.95], [7.19, 8.7, 5.12], [8.08, 3.97, 3.42], [0.1, 7.32, 1.63], [7.41, 0.8, 6.95], [4.08, 1.86, 2.49], [2.62, 6.38, 7.06], [3.63, 6.31, 4.62], [5.5, 7.48, 3.37], [7.05, 7.17, 7.06], [3.79, 9.11, 4.74], [8.77, 2.04, 1.94], [8.81, 7.62, 8.84]], "Fe": [[1.98, 5.39, 1.07], [4.72, 3.47, 7.17], [7.01, 8.23, 1.45], [4.8, 7.05, 8.25], [7.28, 1.46, 9.52]]}}, "density": {"method": "The volume that VASP's r²SCAN gave after the learned potential's quench.", "known_error": "Against 31 measured amorphous metals it was 3% high on average, and its root-mean-square error in a change was 9%.", "g_per_cm3": 7.88}}